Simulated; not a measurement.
{"formula": "C3H5N3O5Sr", "space_group": "Ima2", "property": "band gap", "method": {"name": "HSE06, without phonons or spin–orbit coupling, but for the values that name the coupling", "program": "dft", "known_error": "In our tests on crystals other than halides to which it gave 4 to 6 eV, HSE06 missed 14 measured band gaps by 0.4 eV on average, nearly always too narrow, and 28 edges of absorption by as much, either way."}, "notes": ["Coordinates of k are in the reciprocal axes of the conventional cell."], "values": {"band_gap_eV": 5.98, "gap_type": "direct", "valence_top_at": "zone-boundary point k = (1, 0, 0)", "conduction_bottom_at": "zone-boundary point k = (1, 0, 0)", "least_direct_gap_eV": 5.98, "band_gap_with_spin_orbit_eV": 5.98}, "structure": {"cell": {"a": 14.45, "b": 6.94, "c": 6.115}, "sites": [["Sr", "4a", 0, 0, -0.0001], ["C", "4b", 0.25, 0.0311, 0.1386], ["C", "8c", 0.1669, 0.1828, 0.6345], ["O", "4b", 0.25, 0.6505, 0.6593], ["O", "8c", 0.0746, 0.6942, 0.8454], ["O", "8c", 0.0924, 0.0891, 0.6404], ["N", "4b", 0.25, 0.0852, 0.6352], ["N", "8c", 0.1673, 0.1251, 0.1301], ["H", "4b", 0.25, 0.5617, 0.1407], ["H", "8c", 0.0794, 0.5934, 0.9587], ["H", "8c", 0.137, 0.6981, 0.7811]], "relaxed_in": "r²SCAN+rVV10", "starting_structure": "a calculated one from the Open Quantum Materials Database"}, "ground_state": {"method": "r²SCAN+rVV10", "program": "dft", "energy_above_hull_meV_per_atom": 31, "band_gap_eV": 4.96, "magnetic_order": "none"}, "notes_on_the_results": {"notes": ["Spin–orbit coupling doesn't change the gap in r²SCAN on this structure, and so is taken not to change HSE06's."]}, "run_times": {"this_property": ["HSE06 single point with band energies (34 atoms, 16 k-points, bands at 3 k-points): 22 s on 16 vCPUs (Intel Xeon).", "r²SCAN single point (34 atoms, 32 k-points): 23 s on 4 vCPUs (Intel Xeon).", "r²SCAN single point (34 atoms, 128 k-points): 21 s on 16 vCPUs (Intel Xeon).", "r²SCAN single point with band energies (34 atoms, 32 k-points, bands at 47 k-points): 25 s on 16 vCPUs (Intel Xeon).", "r²SCAN single point with band energies (34 atoms, 32 k-points, bands at 4 k-points): 29 s on 4 vCPUs (Intel Xeon).", "r²SCAN+SOC single point with band energies (34 atoms, 32 k-points, with a search for the band edges over many further k-points): 99 s on 16 vCPUs (Intel Xeon).", "Together these used 48 vCPU-minutes.", "Of these, the runs added for a study of the band edges with spin–orbit coupling (methods run: r²SCAN, r²SCAN+SOC) used 42 vCPU-minutes.", "A calculation may also rest on runs that weren't added for it."]}}